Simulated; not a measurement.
{"material": "Mg2Ni3Si", "structure_type": "space group R-3m", "space_group": "R-3m (166)", "method": "Plane-wave PAW DFT, on a perfect, fully ordered crystal. r²SCAN, PBEsol and RPBE each relaxed it at 0 K within its space group, and searched its primitive cell for a lower electronic or magnetic state. Each keeps its own lattice. The main method is r²SCAN, whose lattice and moments any further method takes, with no such search. Spin–orbit coupling is left out unless it's named. Each film or square line is a flawless single crystal at 295 K, with the bulk's bands, and with walls that are assumed to scatter every electron diffusely. Grain boundaries, liners, surface states and confinement are left out, so the narrowest widths only show that model's limit. It's solved in the relaxation-time approximation, in which each state takes the transport time of the nearest patch of the Fermi surface in the bulk's full Boltzmann solution for scattering by phonons. A mean is over 192 evenly spread orientations, as for long grains in series.", "lab_check": "This model passed its lab check on elemental metals' films. With diffuse faces the main method differed from 16 measured rises in resistivity of thin single-crystal films, of 6 elemental metals and nearly all from one laboratory, by 39% on average (12 too low), where our limit for passing is 50%, and gave about half of the one magnet's. It differed from 12 less certain values by a factor of 1.5 on average. An earlier study of this model missed a stricter limit on more films. Lines are unchecked. No compound has a firm check.", "conventional_cell_by_method": {"r²SCAN": {"a_A": 4.9487, "c_A": 10.9702}, "PBEsol": {"a_A": 4.9417, "c_A": 10.9522}, "RPBE": {"a_A": 5.0534, "c_A": 11.1571}}, "primitive_cell_in_r²SCAN": {"vectors_A": [[2.4744, 1.4286, 3.6567], [-2.4744, 1.4286, 3.6567], [0.0, -2.8572, 3.6567]], "fractional_sites": [["Mg", 0.3746, 0.3746, 0.3746], ["Mg", 0.6254, 0.6254, 0.6254], ["Ni", 0.0, 0.0, 0.5], ["Ni", 0.5, 0.0, 0.0], ["Ni", 0.0, 0.5, 0.0], ["Si", 0.0, 0.0, 0.0]]}, "largest_difference_from_a_fuller_solution_on_the_Cartesian_axes_at_5_to_20_nm_percent": {"r²SCAN": 2.6, "PBEsol": 2.5, "RPBE": 3.1}, "widths_nm": [2, 3, 4, 5, 7, 10, 15, 20, 30, 50], "mean_resistivity_uohm_cm": {"r²SCAN": {"bulk": 17.7, "film": [71.6, 55.7, 47.2, 41.8, 35.4, 30.3, 26.1, 24.0, 21.8, 20.0], "line": [137.0, 98.1, 78.5, 66.6, 52.8, 42.3, 34.0, 29.8, 25.6, 22.3]}, "PBEsol": {"bulk": 18.4, "film": [74.8, 58.1, 49.2, 43.6, 36.9, 31.5, 27.2, 24.9, 22.6, 20.8], "line": [144.0, 103.0, 82.2, 69.7, 55.2, 44.2, 35.5, 31.1, 26.7, 23.2]}, "RPBE": {"bulk": 19.9, "film": [78.0, 60.8, 51.6, 45.8, 38.8, 33.3, 28.8, 26.5, 24.2, 22.4], "line": [148.0, 106.0, 85.3, 72.4, 57.6, 46.3, 37.3, 32.8, 28.3, 24.8]}}, "least_and_most_of_the_orientations_tried_in_r²SCAN_uohm_cm": {"film": {"5 nm": [13.1, 70.9], "10 nm": [10.5, 48.7], "20 nm": [8.61, 36.1]}, "line": {"5 nm": [21.6, 97.6], "10 nm": [14.1, 61.0], "20 nm": [10.3, 41.8]}}, "by_top_face_in_r²SCAN_uohm_cm": {"(0001), with the current along [11-20]": {"film": {"5 nm": 68.3, "10 nm": 47.9, "20 nm": 35.8}, "line": {"5 nm": 91.8, "10 nm": 58.6, "20 nm": 41.0}}, "(0001), with the current at right angles to [11-20]": {"film": {"5 nm": 68.3, "10 nm": 47.9, "20 nm": 35.8}, "line": {"5 nm": 95.5, "10 nm": 60.0, "20 nm": 41.4}}, "(10-10), with the current along [-12-10]": {"film": {"5 nm": 46.2, "10 nm": 34.9, "20 nm": 28.9}, "line": {"5 nm": 91.7, "10 nm": 58.6, "20 nm": 41.0}}, "(10-10), with the current at right angles to [-12-10]": {"film": {"5 nm": 14.6, "10 nm": 10.6, "20 nm": 8.61}, "line": {"5 nm": 21.8, "10 nm": 14.1, "20 nm": 10.3}}, "(11-20), with the current along [1-10-1]": {"film": {"5 nm": 21.0, "10 nm": 17.3, "20 nm": 15.1}, "line": {"5 nm": 33.4, "10 nm": 23.3, "20 nm": 18.1}}, "(11-20), with the current at right angles to [1-10-1]": {"film": {"5 nm": 39.9, "10 nm": 28.5, "20 nm": 22.5}, "line": {"5 nm": 72.4, "10 nm": 44.3, "20 nm": 30.2}}, "(10-11), with the current along [01-1-1]": {"film": {"5 nm": 21.3, "10 nm": 17.4, "20 nm": 15.3}, "line": {"5 nm": 33.5, "10 nm": 23.3, "20 nm": 18.1}}, "(10-11), with the current at right angles to [01-1-1]": {"film": {"5 nm": 31.0, "10 nm": 25.6, "20 nm": 22.5}, "line": {"5 nm": 64.1, "10 nm": 42.1, "20 nm": 30.4}}}, "mean_resistivity_of_a_10_nm_line": {"range_across_methods_as_percent_of_their_mean": 8.9, "over_copper's_in_the_same_functional": {"r²SCAN": 5.21, "PBEsol": 5.51, "RPBE": 5.33}}, "mean_resistivity_of_a_5_nm_line": {"range_across_methods_as_percent_of_their_mean": 8.4, "over_copper's_in_the_same_functional": {"r²SCAN": 4.59, "PBEsol": 4.86, "RPBE": 4.69}}, "run_times": ["r²SCAN relaxation of the crystal, with a search for lower electronic states, in the DFT code (6 atoms): 97 s on 32 vCPUs (AMD EPYC 9755).", "PBEsol relaxation of the crystal, with a search for lower electronic states, in the DFT code (6 atoms): 76 s on 32 vCPUs (Intel Xeon).", "RPBE relaxation of the crystal, with a search for lower electronic states, in the DFT code (6 atoms): 42 s on 32 vCPUs (AMD EPYC).", "r²SCAN phonons and phonon-limited resistivity, in the DFT code (6 atoms): 115 s on one H100.", "PBEsol phonons and phonon-limited resistivity, in the DFT code (6 atoms): 118 s on one H100.", "RPBE phonons and phonon-limited resistivity, in the DFT code (6 atoms): 76 s on one H100."]}